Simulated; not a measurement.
{"subject": "Segregation of Mg to the coincidence interface of Mo(110) with TiN(001)", "series": ["Guests at the coincidence interface of Mo(110) with TiN(001), in which the guest changes", "Mg at the interfaces of Mo (bcc), in which the other material or the faces that meet changes"], "method": "Plane-wave PAW r²SCAN, at a cutoff of 510 eV, with no spin–orbit coupling, zero-point energy or entropy. The periodic cell has 150 sites and one guest for every 0.84 nm² of the interface, 8.2 Å from its images. Its size is fixed, and its second interface, whose atoms are held, is 13.4 Å away across the Mo. The learned potential PET-MAD proposed forms at the interface from 26 starts. r²SCAN relaxed 7 of those forms, mostly the likeliest to be lowest. The perfect crystal, in a cell of 128 sites, was searched likewise. The starts had the guest both on sites and in holes, and an atom that it replaces goes to the perfect crystal. A guest beside a vacancy wasn't tried, and a large one may lie lower there. Nor was it tried on the sites of the TiN or inside that, where it may lie lower. Relaxations ran to 0.015 eV/Å, looser than the program's default, on 5 k-points with a Gaussian smearing of 0.25 eV. Each energy is a single point on 30 k-points, at a smearing of 0.15 eV, with a search for lower electronic states, extrapolated to no smearing. In those the program solves a few k-points and interpolates to the rest, which isn't its default, and the search's trials take a coarser mesh. The other cells' meshes are about as dense. The other methods are such single points on r²SCAN's lowest structures, scaled to their own volume of Mo: PBEsol (480 eV, lengths × 0.9932) and RPBE (480 eV, lengths × 1.008). Neighbours are an element's atoms up to 1.25 times as far as its nearest. A segregation energy is a form's energy less that of the guest's lowest form in the perfect crystal, so a negative one means that the interface binds it. Whether the guest would dissolve or precipitate isn't tested.", "known_errors": "In our tests on 6 cases at interfaces, twice the area moved the lowest segregation energy by 0.04 eV on average (8% of the mean size, and at most 0.11 eV), and the change in the work of separation by 0.07 eV on average (8% of the mean size, and at most 0.18 eV). Harder searches on other potentials found a form over 0.05 eV lower, in the bulk or at the interface, in none of 20 random cases, and on the faces in 4 of 20. None of those tests had a compound wire or SiO2. ", "lab_check": "Too few measurements could be compared to pass or fail our segregation energies at interfaces. Against the only one, a loosely measured enthalpy at Al's interface with Al₂O₃, r²SCAN bound the guest too weakly, by 57% of the measured size.", "clean_interface": {"method": "r²SCAN", "surface_cells_of_wire_and_partner": [12, 10], "angle_between_their_shortest_lattice_vectors_deg": 26.2, "wire_strain_percent": 0, "partner_principal_strains_percent": [-1.9, -4.1], "wire_thickness_A": 13.4, "partner_thickness_A": 8.8, "wire_atoms_in_a_full_layer": 12, "wire_atoms_added_at_the_interface": -2, "wires_outer_layers": [{"atoms": 10, "spacing_from_the_partners_first_layer_A": 2.15}], "pairs_across_the_interface": {"Mo-N": {"shortest_A": 2.19, "within_2.7_A": {"pairs_per_nm2": 11.9, "mean_A": 2.21}}, "Mo-Ti": {"shortest_A": 2.7, "within_3.77_A": {"pairs_per_nm2": 47.5, "mean_A": 2.96}}}, "parted_face": "The faces keep the interface's own arrangement or number of atoms, so they aren't both perfect.", "work_of_adhesion_against_a_perfect_face_J_m2": 2.2, "work_of_parting_one_layer_within_the_wire_J_m2": 5.0, "found_by": "learned potentials' searches over translations and the number of the wire's atoms, with the lowest forms relaxed in r²SCAN. The orientation and termination were chosen, and the interface was kept sharp."}, "in_the_perfect_crystal": [{"form": "in place of Mo", "r²SCAN": {"site_without_the_guest": {"neighbours": "14 Mo at a mean 2.91 Å", "Voronoi_volume_A3": 15.6}, "guest_to_neighbours_A": {"Mo": [2.78, 2.78, 2.78, 2.78, 2.78, 2.78, 2.78, 2.78, 3.12, 3.12, 3.12, 3.12, 3.12, 3.12]}, "guest_Voronoi_volume_A3": 16.1, "largest_move_of_the_host_A": 0.05, "guest_Bader_charge_e": 1.57}}], "at_the_interface": [{"form": "in place of Mo, 1.1 Å from the plane", "such_places_per_nm2": 2.37, "r²SCAN": {"site_without_the_guest": {"neighbours": "1 N at a mean 2.19 Å, 7 Mo at a mean 2.89 Å and 4 Ti at a mean 2.94 Å", "Voronoi_volume_A3": 16.6}, "guest_to_neighbours_A": {"N": [2.15], "Mo": [2.74, 2.85, 2.86, 2.92, 3.05, 3.08], "Ti": [2.8, 2.97, 3.0, 3.15]}, "guest_Voronoi_volume_A3": 18.0, "largest_move_of_the_host_A": 0.2, "guest_Bader_charge_e": 1.54, "segregation_energy_eV": -0.64}}, {"form": "in place of Mo, 1.1 Å from the plane (the roomiest site)", "such_places_per_nm2": 2.37, "r²SCAN": {"site_without_the_guest": {"Voronoi_volume_A3": 17.2}, "guest_to_neighbours_A": {"N": [2.16], "Mo": [2.74, 2.86, 2.87, 2.98, 3.08, 3.12, 3.37], "Ti": [2.82, 2.94, 3.07, 3.12]}, "guest_Voronoi_volume_A3": 18.1, "largest_move_of_the_host_A": 0.1, "guest_Bader_charge_e": 1.55, "segregation_energy_eV": -0.56}}, {"form": "in place of Mo, 1.1 Å from the plane", "such_places_per_nm2": 2.37, "r²SCAN": {"site_without_the_guest": {"neighbours": "1 N at a mean 2.23 Å, 7 Mo at a mean 2.92 Å and 4 Ti at a mean 2.98 Å", "Voronoi_volume_A3": 16.9}, "guest_to_neighbours_A": {"N": [2.19], "Mo": [2.66, 2.92, 3.02, 3.06, 3.08, 3.1, 3.11, 3.27], "Ti": [2.83, 2.86, 3.16, 3.22]}, "guest_Voronoi_volume_A3": 17.8, "largest_move_of_the_host_A": 0.12, "guest_Bader_charge_e": 1.57, "segregation_energy_eV": -0.55}}, {"form": "in place of Mo, 1.0 Å from the plane", "such_places_per_nm2": 2.37, "r²SCAN": {"site_without_the_guest": {"neighbours": "1 N at a mean 2.22 Å, 7 Mo at a mean 2.87 Å and 4 Ti at a mean 2.95 Å", "Voronoi_volume_A3": 16.0}, "guest_to_neighbours_A": {"N": [2.23], "Mo": [2.61, 2.84, 2.95, 2.98, 2.99, 3.02, 3.11], "Ti": [2.74, 2.84, 3.15, 3.23]}, "guest_Voronoi_volume_A3": 16.9, "largest_move_of_the_host_A": 0.14, "guest_Bader_charge_e": 1.56, "segregation_energy_eV": -0.52}}, {"form": "in place of Mo, 1.0 Å from the plane", "such_places_per_nm2": 2.37, "r²SCAN": {"site_without_the_guest": {"neighbours": "1 N at a mean 2.20 Å, 6 Mo at a mean 2.77 Å and 4 Ti at a mean 2.95 Å", "Voronoi_volume_A3": 15.9}, "guest_to_neighbours_A": {"N": [2.15], "Mo": [2.65, 2.88, 2.89, 2.97, 3.01, 3.15, 3.17], "Ti": [2.81, 2.88, 3.03, 3.08]}, "guest_Voronoi_volume_A3": 17.5, "largest_move_of_the_host_A": 0.47, "guest_Bader_charge_e": 1.54, "segregation_energy_eV": -0.26}}, {"form": "in place of Mo, 3.2 Å from the plane", "such_places_per_nm2": 2.37, "r²SCAN": {"site_without_the_guest": {"neighbours": "12 Mo at a mean 2.88 Å", "Voronoi_volume_A3": 16.6}, "guest_to_neighbours_A": {"Mo": [2.78, 2.79, 2.8, 2.81, 2.81, 2.89, 2.9, 2.91, 3.18, 3.23, 3.23, 3.26]}, "guest_Voronoi_volume_A3": 18.8, "largest_move_of_the_host_A": 0.48, "guest_Bader_charge_e": 1.55, "segregation_energy_eV": -0.23}}, {"form": "in place of Mo, 3.3 Å from the plane (the tightest site)", "such_places_per_nm2": 2.37, "r²SCAN": {"site_without_the_guest": {"neighbours": "12 Mo at a mean 2.86 Å", "Voronoi_volume_A3": 15.7}, "guest_to_neighbours_A": {"Mo": [2.64, 2.67, 2.72, 2.73, 2.78, 2.8, 2.82, 2.96, 3.05, 3.08, 3.09, 3.11]}, "guest_Voronoi_volume_A3": 16.2, "largest_move_of_the_host_A": 0.24, "guest_Bader_charge_e": 1.54, "segregation_energy_eV": 0.25}}], "lowest_form": {"segregation_energy_eV": {"r²SCAN": -0.64, "PBEsol": -0.71, "RPBE": -0.69}, "agreement": "The methods agree on the sign. In r²SCAN, PBEsol and RPBE the interface binds the guest. They span 0.07 eV, or 10% of the largest."}, "cohesion": {"method": "The cell is parted between its two materials by 13 Å of vacuum, with a dipole correction, and relaxed. The change in the work of separation is the guest's energy on the faces less that in its lowest form at the interface (Rice and Wang's measure), so a positive one strengthens it and a negative one embrittles it. This is ideal brittle parting, with no plasticity, and it matters only as far as the guest gathers there. r²SCAN relaxed 5 of the potential's forms on the faces. Some places that would also draw an added Mo atom out of the perfect crystal aren't counted for an added guest. The two materials stay joined at the cell's second interface.", "lab_check": "This sort missed its lab check, of the sign of a guest's effect on adhesion. With the guest in the lowest form that counted on either face, r²SCAN (in some cases r²SCAN+rVV10) had the right sign in 12 of 13 cases where it lowers a measured adhesion, and in 6 of 11 where it raises one (3 of 11 before we found values on oxides' faces unsound, and stopped counting them). With the guest kept on the wire's face those were 9 of 13 and 9 of 11. Most of the measurements are loose, and a bare face can be far more reactive than a real one.", "doubts": ["Some of these results are doubtful; see the notes after them."], "with_the_guest_on_the_face_of_the_wire": {"form": "in place of Mo, in the outermost plane of the face of Mo", "r²SCAN": {"site_without_the_guest": {"neighbours": "4 Mo at a mean 2.57 Å"}, "guest_off_that_site_A": 0.48, "guest_to_neighbours_A": {"Mo": [2.88, 2.91, 3.04, 3.05, 3.12, 3.16, 3.16, 3.36]}, "largest_move_of_the_host_A": 0.42, "guest_Bader_charge_e": 1.3, "change_in_work_function_eV": -0.05, "segregation_energy_eV": -2.01}, "change_in_work_of_separation_eV_per_guest": {"r²SCAN": -1.37, "PBEsol": -1.38, "RPBE": -1.15}, "at_this_coverage": {"r²SCAN": {"J_m2": -0.26, "percent_of_the_clean_work": -8.8}}, "agreement": "The methods agree on the sign. In r²SCAN, PBEsol and RPBE it lowers the work of separation of the interface. They span 0.23 eV, or 17% of the largest."}, "with_the_guest_on_the_face_of_the_other_material": {"form": "added, 2.2 Å beyond the outermost plane of the face of TiN", "r²SCAN": {"guest_to_neighbours_A": {"N": [2.22]}, "largest_move_of_the_host_A": 0.05, "guest_Bader_charge_e": 0.37, "change_in_work_function_eV": 0.75, "segregation_energy_eV": 0.4}, "change_in_work_of_separation_eV_per_guest": {"r²SCAN": 1.04, "PBEsol": 1.04, "RPBE": 1.13}, "at_this_coverage": {"r²SCAN": {"J_m2": 0.2, "percent_of_the_clean_work": 6.7}}, "agreement": "The methods agree on the sign. In r²SCAN, PBEsol and RPBE it raises the work of this parting, which isn't the easiest. They span 0.09 eV, or 8% of the largest."}, "notes_on_the_results": {"doubts": ["So its faces are metastable, and the value of a guest that disturbs them is unsure by up to about 1.6 eV."]}}, "structure": {"about": "The lowest form at the interface, relaxed in r²SCAN, in Å, from the guest outwards. The interface is normal to z.", "cell": [[8.186, 0.0, 0.0], [1.819, 10.29, 0.0], [0.0, 0.0, 22.202]], "atoms": "Mg 0.00 0.00 0.00; N -0.25 0.05 2.13; Mo -1.28 0.87 -2.26; Ti 1.78 0.03 2.16; Mo -0.35 -1.77 -2.21; Mo 1.51 0.86 -2.27; Mo -2.09 -2.04 0.10; Ti -0.32 2.10 2.08; Ti -0.21 -2.02 2.21; Mo 1.72 -2.52 0.02; Mo 2.06 2.29 -0.11; Ti -2.31 0.04 2.14; Mo -2.72 2.09 -0.06; N 1.74 2.10 2.09; N 1.82 -2.03 2.18; Mo 3.67 -0.29 -0.05; Mo 2.43 -1.67 -2.24; N -2.26 -2.00 2.22; N -2.38 2.09 2.11; Mo -0.65 4.10 0.02; Mo 0.64 3.49 -2.18; Mo -0.48 -4.14 0.05; Mo -3.11 -1.73 -2.26; Ti -0.27 0.05 4.28; N 3.82 0.03 2.15; Mo 0.60 -0.45 -4.44; Mo -2.11 3.44 -2.25; N 1.78 0.05 4.28; N -0.19 -4.10 2.22; N -0.37 4.14 2.18; N -0.32 2.11 4.21; N -0.22 -2.01 4.33; Ti 3.77 2.10 2.09; N -2.32 0.05 4.26; Mo 4.23 0.89 -2.24; Mo 0.67 -4.27 -2.27; Ti 1.68 4.15 2.10; Mo -2.12 -0.42 -4.46; Mo -0.32 2.14 -4.46; Ti 1.87 -4.08 2.18; Ti 1.73 2.11 4.22; Ti 1.82 -2.01 4.30; Ti -2.22 -4.08 2.20; Ti -4.33 -2.01 2.19; Ti -2.26 -2.00 4.30; Mo -2.14 -4.27 -2.19; Ti -2.41 4.18 2.11; Ti -2.37 2.10 4.22; Mo 3.34 3.42 -2.24; Mo -4.00 -3.75 0.07; Mo -1.22 -3.00 -4.43; Mo 2.41 2.14 -4.45; Mo 3.32 -0.43 -4.47; Mo 1.50 -3.00 -4.47; Ti 3.82 0.05 4.26; Mo -3.04 2.16 -4.46; Mo 3.30 -4.31 -2.26; Ti -0.18 -4.08 4.31; Ti -0.37 4.15 4.27; N 3.74 4.18 2.16; Mo 3.96 4.52 -0.03; N 3.78 2.10 4.25; N 1.69 4.16 4.25; N 1.87 -4.07 4.32; N -4.26 -4.06 2.24; N -2.23 -4.07 4.33; N -0.27 0.06 6.43; N -4.32 -2.01 4.32; N -2.41 4.16 4.29; Mo -1.21 4.72 -4.44; Mo 1.50 4.71 -4.46; Mo -3.95 -3.00 -4.47; Ti 1.79 0.06 6.46; Ti -0.32 2.11 6.40; Ti -0.22 -2.00 6.49; Ti -2.33 0.06 6.42; Mo -1.22 0.85 -6.68; Mo 1.49 0.85 -6.68; Mo -0.32 -1.72 -6.68; N 1.74 2.11 6.41; N 1.82 -2.00 6.49; Ti 3.74 4.16 4.28; N -2.27 -2.01 6.46; N -2.37 2.11 6.41; Mo 2.41 -1.72 -6.68; Ti -4.27 -4.07 4.33; N 3.82 0.06 6.45; Mo 0.59 3.42 -6.68; Mo -3.03 -1.73 -6.68; N -0.18 -4.06 6.46; N -0.36 4.17 6.42; Mo 4.24 4.71 -4.48; Ti 3.78 2.11 6.45; Mo -3.94 0.85 -6.67; Mo -2.11 3.42 -6.69; Ti 1.70 4.16 6.42; Ti 1.87 -4.08 6.48; Mo 0.58 -4.29 -6.68; Ti -2.23 -4.07 6.50; Ti -4.33 -1.99 6.48; Ti -2.42 4.16 6.48; Mo 3.31 3.42 -6.67; Mo -2.13 -4.30 -6.68; N 3.73 4.16 6.45; Ti -0.26 0.11 8.55; Mo 3.32 -4.30 -6.67; N -0.32 2.12 8.42; N -4.28 -4.07 6.50; N -2.31 0.06 8.48; N 1.75 0.11 8.64; N -0.24 -1.97 8.67; Mo 0.60 -0.47 -8.92; Ti 1.76 2.17 8.59; Ti 1.78 -2.03 8.65; Ti -2.25 -1.98 8.59; Ti -2.40 2.06 8.59; Mo -2.11 -0.45 -8.94; Mo -0.31 2.12 -8.97; Mo 2.41 2.09 -8.88; Mo 3.32 -0.42 -8.86; Ti 3.79 0.01 8.69; Ti -0.37 4.12 8.55; Mo 1.47 -3.01 -8.88; Ti -0.20 -4.08 8.59; Mo -1.22 -3.02 -8.94; N 1.68 4.17 8.48; N 3.78 2.12 8.60; Mo -3.04 2.16 -8.88; N 1.86 -4.07 8.68; N -2.22 -4.09 8.67; N -2.39 4.12 8.64; N -4.31 -1.99 8.68; Mo -1.23 4.72 -8.92; Mo -3.92 -3.02 -8.88; Mo 1.47 4.70 -8.94; Ti 3.77 4.22 8.69; Ti -4.23 -4.03 8.65; Mo 4.24 4.67 -8.86; Mo -0.31 -1.80 10.88; Mo 1.48 0.72 10.98; Mo -1.25 0.84 -11.05; Mo 2.48 -1.73 -10.96; Mo 0.62 3.40 -11.05; Mo -3.12 -1.73 -11.04; Mo -3.90 0.90 -11.01; Mo -2.11 3.52 10.98; Mo 0.67 -4.32 -11.04; Mo -2.14 -4.25 10.88; Mo 3.27 3.33 -11.01; Mo 3.26 -4.33 -10.96"}, "run_times": ["relaxations with the learned potential PET-MAD, which propose the guest's sites, 3 runs (128 to 150 atoms): 144 to 241 s each on 16 vCPUs (AMD EPYC).", "r²SCAN relaxation, 15 runs (128 to 150 atoms): 151 to 2,239 s each on 8 vCPUs (AMD EPYC, AMD EPYC 9755, Intel Xeon).", "r²SCAN single point, with a search for lower electronic states, in the DFT code, 2 runs (128 to 150 atoms): 35 to 75 s each on one H200.", "r²SCAN single point, with a search for lower electronic states, in the DFT code, 12 runs (128 to 151 atoms): 42 to 92 s each on one H100.", "PBEsol stresses of the perfect crystal, for its lattice, in the DFT code (1 atoms): 5 s on 16 vCPUs (AMD EPYC).", "PBEsol single point, with a search for lower electronic states, in the DFT code, 2 runs (128 atoms): 269 to 489 s each on 16 vCPUs (AMD EPYC, Intel Xeon).", "RPBE stresses of the perfect crystal, for its lattice, in the DFT code (1 atoms): 4 s on 16 vCPUs (AMD EPYC).", "RPBE single point, with a search for lower electronic states, in the DFT code, 6 runs (128 to 151 atoms): 19 to 54 s each on one H100.", "RPBE single point, with a search for lower electronic states, in the DFT code (128 atoms): 164 s on 16 vCPUs (AMD EPYC).", "r²SCAN single point, with a search for lower electronic states, in the DFT code (150 atoms): 787 s on 16 vCPUs (AMD EPYC).", "PBEsol single point, with a search for lower electronic states, in the DFT code, 5 runs (150 to 151 atoms): 25 to 48 s each on one H100.", "PBEsol single point, with a search for lower electronic states, in the DFT code, 2 runs (150 atoms): 24 to 35 s each on one H200.", "RPBE single point, with a search for lower electronic states, in the DFT code, 2 runs (150 atoms): 24 to 41 s each on one H200.", "r²SCAN relaxation (150 atoms): 21 s on one H200.", "r²SCAN relaxation, 8 runs (150 to 151 atoms): 19 to 35 s each on one H100."]}